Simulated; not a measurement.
{"formula": "Sr2Pt4Si3Sb", "space_group": "P-4m2", "property": "orbital make-up of the electronic states", "method": {"name": "r²SCAN, with Löwdin's projections of the states", "program": "our DFT code", "known_error": "In our tests on 61 crystals, our DFT code and VASP agreed within 0.05 eV on a centre and 1 point on a share nine times in ten, but another choice of orbitals often changes a share by 10 to 60% of itself, and typically moves a centre by 0.1 eV, or by 0.3 for an early metal's d and 0.7 for a metal's p."}, "notes": ["Our DFT code projects the states on free atoms' orbitals, made orthogonal by Löwdin's method, and our own script averages over energy, so counts and shares are approximate.", "A shell's centre is the mean energy of the middle 80% of its filled states, over all its element's atoms, and its marks are the means around their 10% and 90% points. Its count includes its share of the bonds, so a formally empty shell has one too.", "Energies are from the Fermi level, and states are counted down to −12 eV, or −17 for Si 3p, Sb 5s and Sb 5p. A shell may have gaps between its marks, so its centre is a mean and needn't be a level. Weight in a distant band can pull a mark far out, and the centre too.", "Densities of states are of both spins, and are converged to about 5%, except beside narrow peaks and in dips. Those at the Fermi level are averaged over about 0.1 eV, so beside a steep edge they take in its tail.", "The rest of the states lies in shells that aren't named, such as most elements' outer s, or in no orbital, as between the atoms. Most metals' empty p shells aren't projected on, so their neighbours' counts and shares take in part of that weight.", "The empty d shell of Sr is projected on for the shares, and not for the counts.", "The d shell of Sr is wide enough to take in part of the neighbours' states, so its weight at the Fermi level can be too high.", "These states are calculated without spin–orbit coupling, which would split Pt 5d and Sb 5p."], "values": {"filled_shells": {"Pt 5d": {"electrons_per_atom": 9.1, "centre_eV": -4.01, "lower_mark_eV": -5.9, "upper_mark_eV": -2.0}, "Si 3p": {"electrons_per_atom": 3.0, "centre_eV": -3.87, "lower_mark_eV": -6.5, "upper_mark_eV": -0.6}, "Sb 5s": {"electrons_per_atom": 1.6, "centre_eV": -10.25, "lower_mark_eV": -12.1, "upper_mark_eV": -2.9}, "Sb 5p": {"electrons_per_atom": 3.5, "centre_eV": -4.28, "lower_mark_eV": -7.8, "upper_mark_eV": -0.9}}, "states_at_the_fermi_level_per_eV_per_atom": 0.4, "mean_states_per_eV_per_atom_in_ranges_from_the_fermi_level": {"−1.5 to 0 eV": 0.44, "−0.3 to 0 eV": 0.42, "0 to 0.3 eV": 0.39, "0 to 1.5 eV": 0.36}, "shares_at_the_fermi_level_percent": {"Si 3p": 31, "Pt 5d": 28, "Sr 4d": 17, "Sb 5p": 7, "Sb 5s": 2, "the rest": 15}, "states_at_the_fermi_level_per_eV_per_atom_of_its_element": {"Sr 4d": 0.35, "Pt 5d": 0.28, "Si 3p": 0.42, "Sb 5s": 0.065, "Sb 5p": 0.26}}, "structure": {"cell": {"a": 4.418, "c": 10.017}, "sites": [["Sr", "2g", 0, 0.5, 0.2456], ["Pt", "1a", 0, 0, 0], ["Pt", "1b", 0.5, 0.5, 0], ["Pt", "2g", 0, 0.5, 0.6406], ["Si", "1c", 0.5, 0.5, 0.5], ["Si", "2g", 0, 0.5, 0.8836], ["Sb", "1d", 0, 0, 0.5]], "relaxed_in": "r²SCAN", "starting_structure": "a calculated one from the Alexandria database"}, "ground_state": {"method": "r²SCAN", "program": "our DFT code", "energy_above_hull_meV_per_atom": 79, "magnetic_order": "none"}, "notes_on_the_results": {"notes": ["Within 1.5 eV of the Fermi level the density of states, per eV and atom and averaged over about 0.1 eV, is highest (0.57) at −0.90 eV. Within 1.5 eV of the Fermi level it is lowest (0.24) at +1.25 eV."]}, "run_times": {"this_property": ["Our DFT code, r²SCAN single point with density of states, 2 runs (10 atoms, 256 k-points, 1,575-point k-mesh for the density of states): 28 to 32 s each on 16 vCPUs (AMD EPYC).", "Of these, the runs added for the analysis of the shells (methods run: r²SCAN) used 7.5 vCPU-minutes.", "Of these, the runs added for the analysis of the Fermi level (methods run: r²SCAN) used 8.5 vCPU-minutes.", "A calculation may also rest on runs that weren't added for it."]}}